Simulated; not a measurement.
{"material": "amorphous SiO₂/largely crystalline HfO₂ with an oxide layer of 75% Te and 25% Ga", "family": "dipole layers between amorphous silica and largely crystalline hafnia", "design": {"dopant": "Ga", "codopant": "Te", "share": 75}, "added_cations_1e14_per_cm2": {"Ga": 1.81, "Te": 5.44}, "method": "Learned potentials made this structure. NEP89 quenched the two films, and PET-MAD relaxed them, and then, with every mass set to 25 u, melted the middle of the stack at 5000 K, held it at 3200 K for 4.5 ps, cooled it to 1400 K in 9 ps and then to 100 K, and relaxed it. r²SCAN at 500 eV (PAW, Γ point, dipole correction) then relaxed it for up to 12 steps, towards 0.12 eV/Å. Atoms tagged 0 stayed where the potentials put them, and those tagged 2 moved as one body. The undoped stacks' and crystalline oxides' values were calculated beforehand in the DFT code, with the same PAW files. A threshold shift is the vacuum step of a blank, which is the same stack with a layer of HfO₂, less this stack's.", "check_against_measurements": "This method missed its check: for six elements, differences between mean shifts were 0.32 V off, where 0.25 was allowed and predicting no change gives 0.44. That supports a large change's direction, and not its size. The other quantities are unchecked. No measured shift was compared for Ga. No measured shift was compared for Te.", "limits": "There is no silicon channel, gate metal or fixed charge, and the layer was put at the interface by hand. The potentials have no explicit long-range electrostatics. PET-MAD's energies favour large dipoles more than r²SCAN's do, so it probably exaggerates differences between layers. The slab's free faces can set its gap. The melt's height is fixed by an assumed volume for each oxide, which the added thickness mostly repeats.", "note": "This is one small glass. Its step scatters from glass to glass by 0.6 to 1.2 V, depending on the layer, so only the mean of many is a prediction. A state's shares are as the DFT code divides it among the atoms, and another division would give other shares.", "zero_of_the_shifts": "The blank only adds HfO₂ to HfO₂, which should shift nothing, yet its vacuum step lies 0.26 ± 0.05 V from that of the stack with no layer, for an unknown cause. So the zero of these shifts is unsure by about that much, and those from the blank were mostly more negative than the measured ones.", "threshold_shift_of_all_cells_V": {"mean": -0.64, "standard_error": 0.068, "cells": 127, "mean_from_the_stack_with_no_layer": -0.374}, "r2SCAN": {"vacuum_step_hafnia_less_silica_eV": -0.416, "slab_gap_eV": 2.956, "highest_filled_state_shares": {"O": 0.95, "Si": 0.0, "Hf": 0.05, "Te": 0.0, "Ga": 0.0}, "lowest_empty_state_shares": {"O": 0.43, "Si": 0.0, "Hf": 0.02, "Te": 0.54, "Ga": 0.0}, "threshold_shift_V": -1.406, "largest_force_left_eV_per_angstrom": 0.082, "dopants": {"Ga": {"effective_coordination_number": 4.11, "oxygen_bond_angstrom": 1.875, "share_of_its_oxygens_on_Si": 0.33, "share_of_its_oxygens_on_Hf": 0.56}, "Te": {"effective_coordination_number": 3.19, "oxygen_bond_angstrom": 1.913, "share_of_its_oxygens_on_Si": 0.12, "share_of_its_oxygens_on_Hf": 0.69}}, "Si_O_Si_bridges": 44, "oxygens_on_one_Si": 8, "O_O_bonds": 0}, "structure_from_the_learned_potentials": {"cell_angstrom": [10.5, 10.5, 30.0], "elements": "O O Si O O O O O O Si Si Si Si O O Si O Si O O O Si Si O O Si O O Si O O O O Si O Si Si O O Si O O O O O O O O Si O O O Si O O O O Si Si Si Si O Si Si O O O O O Si O O Hf O O Hf O Hf Hf O O O Hf Hf O O Hf O Hf O Hf O O O Hf O Hf O O O O O Hf O O O O O O O O O O O O O O O O Hf O O Hf Hf O O O Hf O O Hf Hf O O O Hf O O Hf Hf O Hf Hf Hf O O Te O O O Ga O O O O O Te Ga Te O Te Te O O O Te O", "tags": "11001001010010001110111011101010100111100110100101100101011000010011101021212121212121112222221211111221222211121111211111121122221122221221212211111111111111111111111", "positions_angstrom": [[3.053, 4.993, 13.688], [4.426, 8.329, 10.096], [0.344, 5.976, 6.407], [9.718, 9.804, 5.595], [4.216, 3.208, 10.738], [4.152, 6.838, 8.094], [7.251, 0.693, 5.48], [7.92, 8.823, 15.812], [0.529, 8.757, 7.714], [6.912, 10.05, 11.59], [0.458, 9.596, 9.086], [3.5, 6.407, 6.666], [3.466, 6.524, 13.749], [6.832, 5.11, 6.957], [0.654, 3.058, 8.138], [5.507, 4.121, 6.825], [6.839, 10.325, 9.994], [9.119, 8.297, 11.28], [7.884, 5.933, 9.143], [6.113, 8.684, 8.099], [1.565, 2.658, 10.438], [5.54, 3.697, 9.946], [7.51, 5.745, 10.663], [4.323, 5.068, 6.21], [10.256, 7.62, 12.176], [2.271, 10.043, 11.449], [4.471, 6.83, 15.012], [5.189, 3.599, 8.333], [0.435, 2.131, 9.428], [5.562, 2.706, 5.953], [9.534, 3.822, 16.235], [8.28, 10.356, 7.683], [6.512, 0.797, 12.536], [6.818, 10.139, 8.366], [4.544, 0.043, 5.563], [2.924, 2.395, 11.271], [2.744, 3.494, 14.2], [5.929, 8.872, 12.107], [9.672, 8.93, 9.876], [5.759, 1.071, 6.116], [3.595, 9.379, 7.714], [4.34, 6.811, 12.397], [6.882, 2.795, 10.3], [9.48, 6.137, 7.336], [3.182, 0.819, 11.059], [8.721, 3.647, 7.687], [3.735, 7.748, 5.704], [1.718, 9.334, 10.098], [0.486, 8.895, 6.08], [9.498, 2.3, 10.183], [7.878, 7.195, 11.253], [1.92, 6.02, 6.884], [4.563, 8.34, 8.518], [8.402, 2.49, 12.597], [1.916, 9.595, 5.635], [5.974, 5.166, 10.601], [0.292, 7.362, 5.51], [4.529, 8.233, 11.675], [7.445, 1.622, 13.586], [8.717, 0.44, 6.211], [3.476, 9.358, 6.085], [0.119, 4.393, 5.928], [10.071, 3.192, 6.922], [8.324, 3.007, 11.054], [9.642, 1.796, 6.21], [0.574, 0.648, 8.71], [3.331, 9.119, 12.253], [1.106, 10.203, 12.55], [6.586, 2.427, 14.641], [8.234, 5.179, 7.824], [8.402, 9.577, 11.996], [5.866, 0.78, 7.713], [6.685, 5.91, 22.994], [10.074, 5.719, 20.851], [4.936, 7.024, 22.703], [1.155, 4.296, 17.034], [6.684, 4.537, 24.466], [4.911, 4.368, 20.386], [1.438, 3.246, 24.094], [7.292, 3.01, 17.572], [3.187, 4.537, 24.465], [6.926, 0.346, 20.728], [8.436, 8.497, 24.09], [3.165, 1.523, 19.068], [1.439, 9.752, 22.507], [2.15, 7.448, 13.931], [8.308, 4.403, 20.441], [2.958, 0.607, 20.846], [3.185, 5.91, 22.991], [3.186, 9.787, 24.466], [10.186, 0.664, 22.99], [10.186, 4.54, 24.467], [3.186, 2.096, 24.52], [6.686, 7.346, 24.519], [1.505, 9.67, 20.452], [1.438, 4.501, 22.51], [9.783, 7.034, 19.177], [4.908, 2.514, 18.457], [1.346, 3.507, 15.053], [8.147, 8.243, 19.277], [0.046, 8.639, 15.017], [8.434, 4.502, 22.511], [8.436, 3.246, 24.093], [10.083, 3.226, 20.174], [10.186, 2.098, 24.518], [3.185, 7.346, 24.516], [4.936, 1.775, 22.703], [10.186, 7.349, 24.518], [8.117, 5.5, 14.933], [10.391, 8.45, 20.472], [6.759, 3.072, 20.282], [8.434, 9.751, 22.506], [2.868, 5.125, 16.78], [3.137, 5.564, 20.863], [2.242, 9.638, 16.095], [3.011, 8.454, 20.032], [8.436, 7.026, 22.702], [1.48, 2.867, 18.404], [8.746, 0.797, 18.864], [6.663, 1.474, 19.028], [5.101, 5.484, 18.837], [4.023, 0.951, 16.739], [7.619, 4.829, 16.881], [6.686, 0.661, 22.993], [0.872, 5.539, 18.657], [10.284, 0.489, 20.904], [10.185, 9.79, 24.459], [1.437, 8.496, 24.09], [4.936, 9.748, 22.509], [1.438, 1.778, 22.703], [8.621, 9.777, 20.391], [1.467, 4.455, 20.317], [4.937, 4.499, 22.508], [6.687, 2.096, 24.519], [6.687, 9.787, 24.465], [4.936, 8.494, 24.092], [8.441, 0.654, 14.466], [8.436, 1.777, 22.702], [3.186, 0.661, 22.994], [5.479, 2.534, 16.325], [1.436, 7.026, 22.701], [4.543, 6.09, 17.089], [10.185, 5.912, 22.994], [4.937, 3.245, 24.092], [5.286, 9.362, 15.335], [6.756, 0.641, 16.928], [6.427, 7.802, 15.01], [6.542, 6.848, 16.64], [0.061, 8.146, 17.658], [8.51, 4.614, 11.272], [10.427, 1.621, 19.334], [8.467, 5.443, 18.626], [2.579, 2.658, 12.815], [3.903, 2.838, 15.063], [0.271, 5.948, 15.777], [5.667, 4.524, 16.326], [8.448, 0.054, 16.29], [0.764, 8.576, 13.327], [3.662, 10.456, 15.209], [4.319, 8.019, 17.796], [1.252, 7.823, 16.22], [9.827, 4.766, 14.57], [4.85, 0.027, 19.06], [3.158, 3.164, 20.272], [1.34, 0.406, 18.827], [4.805, 8.655, 19.507], [6.694, 5.556, 20.939]]}, "structure_after_r2SCAN": {"cell_angstrom": [10.5, 10.5, 30.0], "elements": "O O Si O O O O O O Si Si Si Si O O Si O Si O O O Si Si O O Si O O Si O O O O Si O Si Si O O Si O O O O O O O O Si O O O Si O O O O Si Si Si Si O Si Si O O O O O Si O O Hf O O Hf O Hf Hf O O O Hf Hf O O Hf O Hf O Hf O O O Hf O Hf O O O O O Hf O O O O O O O O O O O O O O O O Hf O O Hf Hf O O O Hf O O Hf Hf O O O Hf O O Hf Hf O Hf Hf Hf O O Te O O O Ga O O O O O Te Ga Te O Te Te O O O Te O", "tags": "11001001010010001110111011101010100111100110100101100101011000010011101021212121212121112222221211111221222211121111211111121122221122221221212211111111111111111111111", "positions_angstrom": [[3.029, 5.033, 13.769], [4.428, 8.307, 10.093], [0.344, 5.976, 6.407], [9.718, 9.804, 5.595], [4.21, 3.225, 10.721], [4.152, 6.838, 8.094], [7.251, 0.693, 5.48], [7.901, 8.856, 16.031], [0.529, 8.757, 7.714], [6.903, 10.042, 11.584], [0.458, 9.596, 9.086], [3.5, 6.407, 6.666], [3.502, 6.548, 13.79], [6.832, 5.11, 6.957], [0.654, 3.058, 8.138], [5.507, 4.121, 6.825], [6.835, 10.33, 9.988], [9.138, 8.302, 11.301], [7.912, 5.901, 9.161], [6.113, 8.684, 8.099], [1.56, 2.659, 10.43], [5.542, 3.702, 9.946], [7.527, 5.733, 10.684], [4.323, 5.068, 6.21], [10.267, 7.654, 12.227], [2.285, 10.054, 11.448], [4.528, 6.829, 15.042], [5.189, 3.599, 8.333], [0.433, 2.13, 9.427], [5.562, 2.706, 5.953], [9.568, 3.774, 16.249], [8.28, 10.356, 7.683], [6.468, 0.784, 12.526], [6.818, 10.139, 8.366], [4.544, 0.043, 5.563], [2.923, 2.412, 11.263], [2.774, 3.495, 14.208], [5.949, 8.84, 12.091], [9.687, 8.915, 9.882], [5.759, 1.071, 6.116], [3.595, 9.379, 7.714], [4.342, 6.807, 12.412], [6.878, 2.791, 10.29], [9.48, 6.137, 7.336], [3.186, 0.837, 11.059], [8.721, 3.647, 7.687], [3.735, 7.748, 5.704], [1.724, 9.346, 10.094], [0.486, 8.895, 6.08], [9.492, 2.299, 10.169], [7.919, 7.179, 11.26], [1.92, 6.02, 6.884], [4.563, 8.34, 8.518], [8.401, 2.417, 12.576], [1.916, 9.595, 5.635], [5.986, 5.167, 10.598], [0.292, 7.362, 5.51], [4.538, 8.221, 11.674], [7.425, 1.583, 13.578], [8.717, 0.44, 6.211], [3.476, 9.358, 6.085], [0.119, 4.393, 5.928], [10.071, 3.192, 6.922], [8.317, 2.983, 11.056], [9.642, 1.796, 6.21], [0.574, 0.648, 8.71], [3.356, 9.134, 12.231], [1.128, 10.219, 12.556], [6.651, 2.436, 14.662], [8.234, 5.179, 7.824], [8.402, 9.592, 11.977], [5.866, 0.78, 7.713], [6.702, 5.84, 23.016], [10.091, 5.652, 20.867], [4.953, 6.953, 22.726], [1.178, 4.248, 17.05], [6.7, 4.467, 24.489], [4.946, 4.31, 20.412], [1.454, 3.176, 24.117], [7.325, 2.984, 17.59], [3.203, 4.467, 24.487], [6.926, 0.277, 20.739], [8.453, 8.426, 24.112], [3.172, 1.484, 19.081], [1.455, 9.681, 22.53], [2.235, 7.54, 13.977], [8.326, 4.344, 20.47], [2.984, 0.546, 20.851], [3.201, 5.84, 23.014], [3.202, 9.717, 24.488], [10.203, 0.593, 23.012], [10.202, 4.469, 24.489], [3.203, 2.026, 24.543], [6.703, 7.276, 24.541], [1.522, 9.63, 20.482], [1.454, 4.431, 22.533], [9.787, 6.975, 19.219], [4.936, 2.464, 18.472], [1.389, 3.444, 15.076], [8.137, 8.144, 19.365], [0.134, 8.71, 15.074], [8.451, 4.431, 22.534], [8.453, 3.176, 24.116], [10.086, 3.158, 20.156], [10.203, 2.028, 24.541], [3.202, 7.276, 24.539], [4.953, 1.704, 22.726], [10.203, 7.279, 24.54], [8.164, 5.485, 14.96], [10.425, 8.393, 20.475], [6.788, 3.004, 20.299], [8.451, 9.681, 22.528], [2.911, 5.033, 16.802], [3.155, 5.507, 20.867], [2.297, 9.544, 16.451], [3.008, 8.401, 20.011], [8.452, 6.955, 22.725], [1.534, 2.841, 18.405], [8.732, 0.702, 18.864], [6.66, 1.412, 19.058], [5.126, 5.414, 18.847], [3.949, 0.988, 16.76], [7.66, 4.783, 16.916], [6.702, 0.59, 23.016], [0.89, 5.491, 18.664], [10.28, 0.428, 20.924], [10.202, 9.719, 24.482], [1.454, 8.426, 24.113], [4.952, 9.678, 22.532], [1.454, 1.708, 22.726], [8.619, 9.702, 20.431], [1.507, 4.412, 20.331], [4.954, 4.429, 22.531], [6.703, 2.026, 24.542], [6.703, 9.717, 24.488], [4.953, 8.424, 24.115], [8.352, 0.53, 14.431], [8.452, 1.707, 22.725], [3.202, 0.59, 23.017], [5.49, 2.517, 16.325], [1.452, 6.956, 22.724], [4.56, 6.03, 17.116], [10.202, 5.841, 23.017], [4.954, 3.175, 24.114], [5.241, 9.375, 15.381], [6.742, 0.662, 16.92], [6.451, 7.849, 15.128], [6.568, 6.826, 16.692], [0.041, 8.088, 17.679], [8.502, 4.586, 11.299], [10.41, 1.546, 19.352], [8.483, 5.388, 18.652], [2.576, 2.721, 12.792], [3.976, 2.81, 14.99], [0.307, 5.908, 15.725], [5.706, 4.498, 16.336], [8.446, 0.122, 16.3], [0.8, 8.599, 13.364], [3.558, 10.362, 15.351], [4.353, 7.964, 17.811], [1.256, 7.796, 16.287], [9.84, 4.717, 14.592], [4.855, -0.047, 19.036], [3.182, 3.112, 20.286], [1.333, 0.376, 18.857], [4.804, 8.598, 19.52], [6.709, 5.483, 20.954]]}, "run_times": ["melt and quench of 2 cells with the learned potential PET-MAD, 64 runs (167 atoms): 2,304 to 5,700 s each on 4 vCPUs (AMD EPYC, Intel Xeon).", "r²SCAN relaxation, 128 runs (167 atoms): 124 to 1,288 s each on 16 vCPUs (AMD EPYC, Intel Xeon).", "HSE06 single point, 3 runs (167 atoms): 437 to 602 s each on 16 vCPUs (AMD EPYC)."]}